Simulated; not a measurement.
{"formula": "Mg2Pt6B", "space_group": "P4/mmm", "property": "optical response and colour of a metal", "method": {"name": "r²SCAN", "program": "dft", "known_error": "In our tests on 21 metals, its reflectance near 633 nm missed the measured one by 4 percentage points in the median, but by 19 to 28 in copper, TiN and AuAl₂, and in an earlier test by 38 in VN."}, "notes": ["The spectrum is that of independent particles, without local fields or spin–orbit coupling. The free electrons' damping isn't calculated, but taken as 0.1 eV. The transitions between bands are smeared by 0.1 eV, and their lifetimes, which would smooth peaks and dips, are left out.", "A reflectance is a flat surface's at normal incidence, and the colour is that of its mirror reflection in daylight. They and ε are means over polarisations. The film is free-standing and has that mean ε, and the sunlight is AM1.5G. The sphere is far smaller than the wavelength, and a value for a range is a mean over photon energy.", "The lowest plasmon is taken as the first energy at which ε₁ rises through zero with an ε₂ under 2, or under 5 if that zero is sharp. The strongest peak of energy loss can lie far higher. Over 8 eV ε₁ often grazes zero, so the plasmon can be many eV wide, and another zero could have counted. Its energy hasn't been tested against measurement."], "structure": {"cell": {"a": 4.142, "c": 7.767}, "sites": [["Mg", "2g", 0, 0, 0.2608], ["Pt", "2e", 0, 0.5, 0.5], ["Pt", "2f", 0, 0.5, 0], ["Pt", "2h", 0.5, 0.5, 0.2653], ["B", "1c", 0.5, 0.5, 0]], "relaxed_in": "r²SCAN", "starting_structure": "a calculated one, made by putting other elements into a structure from the Materials Project or the Crystallography Open Database and relaxing it with the learned potential PET-OMat"}, "values": {"unscreened_plasma_energy_of_free_electrons_eV": 3.71, "least_unscreened_plasma_energy_over_polarisations_eV": 3.48, "polarisation_of_plasmon_and_onset": "along c", "lowest_plasmon_eV": 22.03, "interband_onset_eV": null, "reflectance_percent": {"450 nm": 63, "550 nm": 71, "633 nm": 71, "650 nm": 71}, "permittivity_at_633_nm": {"ε1": -16, "ε2": 37}, "interband_ε2": {"0.5 eV": 54, "0.75 eV": 21, "1 eV": 22, "1.25 eV": 39, "1.5 eV": 53, "2 eV": 34, "3 eV": 9.3, "5 eV": 5.4}, "plasmonic_quality_−ε1/ε2_at_633_nm": 0.45, "colour_CIELAB": {"L*": 87, "a*": -2, "b*": 6, "C*": 6}, "sunlight_absorbed_by_an_opaque_piece_percent": 36, "daylight_through_a_10_nm_film_percent": 16, "width_of_hyperbolic_range_eV": 0.0, "absorption_of_a_small_sphere_in_water_um2_per_um3": {"400 to 700 nm": 15, "700 to 1350 nm": 2.5}, "mean_interband_ε2_from_800_to_2500_nm": 34}, "ground_state": {"method": "r²SCAN", "program": "dft", "energy_above_hull_meV_per_atom": 89, "magnetic_order": "none"}, "notes_on_the_results": {"notes": ["The DFT code found the electrons' ground state again for the spectrum, with its own PAW datasets, at the structure that an earlier build had relaxed. The spectrum's ε₁ includes, at each photon energy, the part from the empty bands above those that are summed, and from the atoms' cores where their datasets allow that.", "The free electrons' plasma energy is 3.71 eV (3.5 across c and 4.1 along c). The plasmon is given for light polarised along c, where the crystal conducts best. That polarisation's ε₁ first rises through zero at 0.87 eV, but with an ε₂ of 19 that is too damped to count as a plasmon. The lowest zero that is sharp, or has little loss, is the plasmon at 22.03 eV.", "Up to 8 eV, the mean ε₂ of the transitions between bands has a local peak of 55 at 1.6 eV. For light polarised along c, the ε₂ of the transitions between bands is already over 1 at 0.3 eV, the lowest energy that is looked at, so no onset is given. A clear window, in which it stays under 1 just above the plasmon, is looked for only where the plasmon lies under 5 eV.", "The absorption of a small sphere of it in water has no strong, clear peak between 0.5 and 5 eV, but rises to 71 μm² per μm³ by 5 eV. The sphere's plasmon needs ε₁ near −3.5 and a small ε₂.", "From 0.70 eV to 0.86 eV, ε₁ is negative for one polarisation and positive for another, and that is the widest of several such stretches. But to count as hyperbolic it has to be larger in size than ε₂ in both, and no such range is 0.05 eV wide. Within that stretch it comes nearest at 0.79 eV, where ε is 10 + 24i across c and −8.5 + 21i along c.", "The remaining notes are on the crystal's structure and ground state.", "The crystal lies 89 meV per atom above another structure of this formula, one from Alexandria in space group Fm-3m."]}, "run_times": {"this_property": ["r²SCAN single point with independent-particle optics (9 atoms, 432 k-points, 72 empty bands, k·p interpolation between the k-points): 17 s on 16 vCPUs (Intel Xeon)."]}}